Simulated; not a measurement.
{"material": "amorphous Si₆₄Na₂₇P₉ oxide", "nominal_atomic_percent": {"Na": 10.23, "O": 62.12, "P": 3.41, "Si": 24.24}, "how_its_cells_were_made": "The learned potential PET-MAD-S 1.6 cooled 6 melts of about 100 atoms (starting temperature 4000 to 4500 K) at 87 to 99 K/ps, with its pressure corrected to DFT's, to 45% of their starting temperature, and then to 300 K in a few ps. VASP, in r²SCAN+rVV10 without spin, then relaxed each glass's atoms and volume at 0 K. Springs kept the hot anions from pairing. So fast a quench leaves more disorder than a real glass has, and the composition may really crystallise or unmix.", "cell": "Number 6 of 6. One cell's values scatter about the glass's.", "atoms_in_the_cell": {"Na": 10, "O": 63, "P": 4, "Si": 24}, "structure": {"method": "A learned potential's quench, last relaxed in r²SCAN+rVV10 by our DFT code.", "cubic_cell_side_angstrom": 11.39, "positions_angstrom": {"Na": [[4.72, 10.52, 7.29], [1.02, 0.37, 9.61], [4.66, 7.16, 6.04], [8.46, 6.77, 10.78], [1.41, 10.77, 5.84], [3.12, 6.95, 9.39], [5.62, 8.3, 0.6], [0.14, 5.92, 10.75], [7.96, 4.78, 5.82], [10.99, 2.03, 6.86]], "O": [[2.87, 2.58, 9.77], [9.75, 0.62, 3.56], [7.76, 2.38, 3.8], [8.0, 6.14, 3.06], [4.56, 1.5, 8.05], [5.06, 8.56, 8.14], [1.56, 9.34, 1.73], [10.58, 5.2, 1.96], [11.09, 8.7, 8.87], [7.29, 11.22, 4.04], [6.72, 8.14, 10.07], [6.4, 4.17, 2.54], [5.65, 6.3, 8.66], [10.02, 1.23, 10.37], [4.36, 3.4, 6.22], [11.31, 11.08, 7.66], [3.54, 0.04, 9.9], [6.73, 2.42, 6.78], [3.43, 7.93, 3.56], [10.28, 7.96, 11.16], [5.29, 1.87, 10.62], [3.58, 9.45, 5.72], [5.35, 9.59, 3.62], [11.03, 3.32, 0.29], [6.77, 11.31, 7.2], [9.85, 4.08, 7.18], [8.64, 1.15, 5.92], [7.46, 7.7, 7.72], [2.83, 0.17, 1.01], [2.81, 5.58, 5.8], [6.98, 9.15, 5.66], [2.04, 3.44, 7.42], [0.41, 2.75, 9.24], [0.5, 1.23, 5.02], [1.34, 8.0, 10.63], [8.41, 1.44, 8.35], [3.23, 5.39, 3.09], [1.0, 6.99, 1.5], [6.08, 5.69, 4.83], [7.53, 0.46, 10.7], [9.88, 5.93, 9.02], [1.87, 5.08, 9.57], [7.75, 4.83, 8.17], [7.9, 8.76, 3.27], [9.33, 3.62, 9.64], [6.88, 5.06, 10.72], [2.11, 3.61, 4.71], [6.66, 1.72, 1.47], [0.78, 5.92, 3.94], [5.48, 6.63, 2.39], [8.78, 3.3, 1.58], [5.34, 10.96, 0.43], [9.46, 9.27, 6.84], [5.44, 3.83, 8.64], [3.37, 7.11, 1.03], [0.14, 10.21, 10.83], [2.89, 10.61, 3.5], [3.41, 9.19, 11.36], [8.72, 7.27, 5.34], [0.7, 0.37, 2.49], [9.13, 10.42, 9.13], [11.07, 2.76, 2.9], [10.25, 7.5, 3.15]], "P": [[6.21, 7.8, 8.71], [9.31, 4.69, 8.44], [11.3, 8.79, 10.45], [7.59, 1.13, 7.08]], "Si": [[1.95, 10.83, 2.19], [2.08, 8.14, 0.76], [6.87, 9.68, 4.13], [3.77, 10.73, 11.38], [8.19, 8.37, 6.43], [8.39, 0.97, 4.27], [11.38, 6.46, 2.61], [7.37, 2.93, 2.3], [10.31, 9.93, 8.08], [10.54, 2.75, 10.26], [3.8, 9.42, 4.17], [5.27, 2.83, 7.41], [4.08, 1.56, 9.61], [10.35, 3.62, 1.75], [6.47, 4.96, 9.24], [6.44, 5.62, 3.3], [11.29, 1.27, 3.58], [8.76, 0.48, 9.68], [2.84, 3.94, 6.13], [1.82, 3.62, 9.05], [3.87, 6.76, 2.52], [6.24, 0.92, 0.15], [8.74, 7.42, 3.7], [2.17, 5.2, 4.28]]}}, "density": {"method": "The volume that VASP's r²SCAN+rVV10 gave after the learned potential's quench.", "known_error": "It was 4% from the measured density (root mean square) in 45 oxide glasses and dense films.", "g_per_cm3": 2.29}, "thermal_conductivity": {"method": "Calculated by the harmonic theory of Allen and Feldman, in r²SCAN+rVV10 without spin, by our plane-wave PAW DFT code. That relaxed the cell's atoms again at its volume, to 0.003 eV/Å, and found its force constants by perturbation theory, at 500 eV and Γ. They were interpolated to 4×4×4 wavevectors, with the long-ranged forces of the Born charges. A mode's diffusivity sums its couplings to the others by the heat flux, and we gave that sum's delta function a Gaussian's standard deviation of 1.4 meV, which is four spacings of the lower half of the modes. The modes have Bose–Einstein statistics, and the structure is frozen at every temperature. Anharmonicity, the long free paths of sound waves, any electrons' heat and a film's interfaces are left out.", "known_error": "It usually reads low, and it failed its check on films. For about 55 bulk oxide glasses at room temperature, it gave a median 0.8 of the measured value, and 0.65 to 1.1 for eight in ten. About a quarter of those were measured as diffusivities, which we multiplied by our own heat capacities. For 19 oxide and nitride films the median was 0.8 too, but that range was 0.5 to 1.6, and it predicted the changes between one laboratory's films no better than assuming none. In–Zn and In–Ga–Zn oxides read 0.45 to 0.75, and no oxide of Hf or Zr could be checked. Other temperatures are nearly unchecked, and the cold values can be much lower still, as Si₃N₄'s was at 100 K.", "at_300_k_w_per_m_k": 0.765, "along_x_y_and_z_at_300_k_w_per_m_k": [0.849, 0.722, 0.723], "by_temperature_w_per_m_k": {"100 K": 0.405, "150 K": 0.546, "200 K": 0.643, "250 K": 0.713, "300 K": 0.765, "400 K": 0.836, "500 K": 0.881, "600 K": 0.911}}, "dielectric_response": {"method": "Perturbation theory in r²SCAN+rVV10 by our DFT code, on a shifted 2×2×2 mesh, with the ions' part from the harmonic modes at Γ. One soft mode can dominate that part in a cell.", "known_error": "These weren't themselves checked against measurements. In 356 oxide cells both constants were a median 2% above those of a method in VASP, whose static constant erred by about 25% against measured oxides. That one was 1.6 to 1.8 times too high for five of nine films with much La or Zr, and only 0.4 to 0.6 of the four highest measured constants, those of Nb₂O₅, SrTa₂O₆, LaLuO₃ and a bismuth borate.", "electronic_dielectric_constant": 2.16, "static_dielectric_constant": 5.27, "mean_born_charges_e": {"Na": 1.08, "O": -1.56, "P": 3.11, "Si": 3.13}}, "run_times": ["r²SCAN+rVV10 relaxation, perturbation theory with a field and Allen–Feldman sums in our DFT code (101 atoms): 533 s on 16 vCPUs (AMD EPYC)."]}